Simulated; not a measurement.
{"material": "amorphous Hf₈₇Ti₁₃ oxide", "family": "amorphous high-κ oxides", "design": {"base": "Hf", "second": "Ti", "second_percent": 13, "third": null, "third_percent": 0, "fourth": null, "fourth_percent": 0, "nitrogen": 0}, "nominal_atomic_percent": {"Hf": 29.0, "O": 66.67, "Ti": 4.33}, "method": "One cell of this glass, which learned potentials quenched from the melt and DFT then relaxed. One cell's values scatter about the glass's. Springs kept the hot anions from pairing. So fast a quench leaves more disorder than a real glass has, and the composition may really crystallise or unmix. VASP then calculated the cells in r²SCAN+rVV10 at one k-point, without spin. A cell counts as relaxed if no force is over 0.15 eV/Å. A learned potential proposes how the ions follow a strain or a field, and directions in which it slides are pinned. That can leave one cell's modulus a fifth too high. The moduli are Voigt's averages, an upper bound. Neighbours are counted within 1.32 times the cation's usual distance to its three nearest anions, and their means are over the cations. The mean bond length averages each kind of bond's median. The formation energy is from the elements' crystals and molecules, whose runs had their own cutoff and k-meshes, with no correction. The electrons' responses are plain r²SCAN's. The spectrum is of independent electrons on a finer mesh, with the empty bands raised by HSE06's shift. Tauc's line is fitted where α is 30,000 to 200,000 per cm, and no gap is given where it ends well below the cells' lowest transitions. The index is at 633 nm, from ε∞ in a finite field, with that spectrum's dispersion.", "check_against_measurements": {"summary": "Against measurements on dense films and bulk glasses of oxides and oxynitrides, this method's mean error, and its root-mean-square error in a change, were: density 1% low and 5% (45 cases); Young's modulus 18% low and 21% (29 cases); index 1% high and 3% (34 cases); dielectric constant κ 3% low and 37% (76 cases); Tauc gap 13% low and 23% (31 cases, and 1 with no value). Over amorphous materials of all sorts, they were 1% high and 2% for 50 bond lengths, and 1% high and 13% for 53 coordination numbers. No formation energy or thermal conductivity was compared.", "properties": {"density": {"bar": "met", "least_change_taken_as_resolved": "12%"}, "Young's modulus": {"bar": "missed, with an error in a change of 21% (23% among films), against a bar of 11% and 64% for predicting no change", "least_change_taken_as_resolved": "26%"}, "refractive index": {"bar": "missed, with an error in a change of 4.1% among films, against a bar of 3.5% and 19% for predicting no change", "least_change_taken_as_resolved": "7%"}, "dielectric constant κ": {"bar": "missed, with an error in a change of 37% (45% among films), against a bar of 15% and 90% for predicting no change", "least_change_taken_as_resolved": "57%"}, "Tauc gap": {"bar": "missed, with an error in a change of 23%, against a bar of 9% and 39% for predicting no change", "least_change_taken_as_resolved": "26%"}, "mean bond length": {"bar": "missed, with an error in a change of 2.7% among films, against a bar of 2% and 22% for predicting no change", "least_change_taken_as_resolved": "4%"}, "mean coordination number": {"bar": "missed, with an error in a change of 13% (15% among films), against a bar of 10% and 69% for predicting no change", "least_change_taken_as_resolved": "17%"}}}, "atoms_in_the_cell": {"Hf": 29, "O": 66, "Ti": 4}, "density_g_per_cm3": 9.048, "youngs_modulus_gpa": 155.009, "mean_coordination": 6.455, "mean_bond_length_angstrom": 2.097, "formation_energy_ev_per_atom": -3.678, "static_dielectric_constant": 20.368, "refractive_index": 2.15, "tauc_gap_ev": 4.238, "bulk_modulus_gpa": 134.855, "shear_modulus_gpa": 59.235, "electronic_dielectric_constant": 4.474, "hse06_gap_between_levels_at_gamma_ev": 4.47, "failures": [], "structure_from_the_learned_potential": {"cubic_cell_side_angstrom": 10.593, "positions_angstrom": {"Hf": [[0.159, 0.524, 4.138], [3.588, 1.129, 2.855], [7.029, 5.193, 8.427], [5.954, 3.604, 3.502], [8.74, 3.555, 0.728], [9.127, 8.805, 6.154], [10.319, 4.816, 8.718], [9.413, 0.305, 0.446], [2.584, 5.641, 9.983], [1.259, 8.816, 2.046], [3.374, 5.549, 3.062], [7.493, 1.75, 8.626], [1.284, 3.24, 1.702], [4.054, 5.634, 6.434], [8.632, 2.859, 5.079], [1.606, 7.665, 5.168], [6.299, 6.311, 1.313], [4.407, 2.432, 7.968], [0.668, 8.496, 9.225], [4.772, 8.052, 9.552], [0.009, 1.367, 7.457], [6.198, 0.445, 0.878], [2.832, 0.117, 10.567], [5.38, 0.765, 5.36], [9.912, 6.406, 1.237], [2.984, 10.052, 7.487], [4.475, 8.784, 3.599], [6.064, 7.995, 6.471], [1.506, 3.755, 5.569]], "O": [[9.449, 0.984, 9.078], [10.324, 7.632, 2.78], [10.219, 10.116, 2.256], [10.288, 2.139, 0.939], [8.917, 5.679, 10.226], [0.853, 4.222, 10.224], [6.669, 7.337, 8.476], [7.527, 9.312, 7.242], [6.162, 3.56, 7.831], [1.163, 9.332, 4.118], [6.044, 1.185, 7.256], [2.896, 1.969, 0.96], [3.239, 1.069, 8.903], [0.938, 10.009, 0.227], [6.155, 4.894, 10.284], [10.156, 4.38, 5.198], [5.374, 2.181, 1.8], [9.392, 8.742, 10.44], [0.561, 3.415, 7.548], [2.412, 4.969, 1.361], [10.167, 4.58, 1.936], [3.716, 1.099, 6.543], [8.078, 7.062, 2.05], [2.777, 8.894, 9.375], [3.705, 3.875, 9.646], [5.346, 10.399, 2.621], [6.51, 7.934, 0.12], [7.35, 4.26, 1.98], [1.563, 1.467, 2.996], [10.29, 7.134, 5.531], [9.431, 1.907, 3.629], [5.929, 9.416, 4.977], [1.078, 10.461, 8.272], [0.982, 1.828, 5.58], [3.802, 6.371, 8.347], [8.688, 2.085, 6.911], [3.285, 3.768, 6.795], [4.751, 9.973, 10.524], [4.447, 2.273, 4.219], [2.046, 3.955, 3.57], [7.839, 1.76, 0.482], [8.723, 9.559, 4.26], [4.06, 6.753, 0.305], [7.832, 10.051, 1.616], [4.688, 4.856, 4.486], [0.997, 6.396, 8.726], [1.059, 7.332, 0.501], [7.317, 10.364, 9.625], [5.996, 5.896, 6.71], [9.588, 8.252, 8.089], [10.102, 10.544, 6.089], [3.587, 10.396, 4.482], [5.643, 2.048, 9.841], [3.014, 9.815, 1.926], [2.218, 5.743, 5.398], [8.773, 5.427, 7.302], [8.462, 3.559, 9.215], [7.611, 4.582, 4.682], [1.822, 8.515, 6.879], [7.781, 7.336, 5.433], [5.214, 7.074, 2.788], [4.179, 7.54, 5.439], [4.869, 4.629, 1.934], [6.853, 2.039, 4.573], [2.598, 7.463, 3.217], [4.741, 9.062, 7.678]], "Ti": [[4.98, 3.487, 0.306], [8.84, 5.8, 5.501], [7.913, 8.68, 9.156], [8.743, 8.839, 2.677]]}}, "structure_relaxed_by_dft": {"cubic_cell_side_angstrom": 10.564, "positions_angstrom": {"Hf": [[0.13, 0.497, 4.116], [3.559, 1.146, 2.87], [7.013, 5.192, 8.408], [5.938, 3.608, 3.51], [8.706, 3.541, 0.719], [9.106, 8.77, 6.151], [10.285, 4.802, 8.677], [9.398, 0.301, 0.445], [2.565, 5.643, 9.975], [1.266, 8.778, 2.03], [3.34, 5.526, 3.08], [7.473, 1.735, 8.593], [1.272, 3.223, 1.688], [4.025, 5.637, 6.419], [8.624, 2.848, 5.055], [1.63, 7.658, 5.166], [6.255, 6.286, 1.315], [4.399, 2.44, 7.951], [0.691, 8.476, 9.169], [4.764, 8.043, 9.536], [0.011, 1.364, 7.435], [6.186, 0.45, 0.894], [2.82, 0.12, 10.537], [5.379, 0.762, 5.336], [9.887, 6.389, 1.199], [2.996, 10.038, 7.451], [4.437, 8.765, 3.567], [6.04, 7.981, 6.447], [1.517, 3.726, 5.554]], "O": [[9.412, 0.943, 9.041], [10.305, 7.594, 2.755], [10.194, 10.067, 2.242], [10.266, 2.128, 0.904], [8.882, 5.668, 10.166], [0.852, 4.215, 10.19], [6.641, 7.313, 8.458], [7.501, 9.288, 7.223], [6.158, 3.549, 7.807], [1.161, 9.295, 4.104], [6.026, 1.175, 7.235], [2.911, 1.981, 0.957], [3.273, 1.053, 8.876], [0.933, 9.972, 0.221], [6.131, 4.88, 10.253], [10.137, 4.363, 5.175], [5.363, 2.179, 1.807], [9.367, 8.687, 10.433], [0.572, 3.396, 7.522], [2.379, 4.974, 1.377], [10.127, 4.561, 1.92], [3.704, 1.127, 6.517], [8.059, 7.023, 2.035], [2.783, 8.878, 9.352], [3.686, 3.873, 9.627], [5.325, 10.395, 2.638], [6.5, 7.92, 0.132], [7.308, 4.256, 1.963], [1.53, 1.429, 2.955], [10.279, 7.111, 5.525], [9.377, 1.884, 3.583], [5.909, 9.377, 4.953], [1.104, 10.462, 8.265], [0.95, 1.818, 5.535], [3.783, 6.365, 8.344], [8.664, 2.081, 6.887], [3.259, 3.779, 6.791], [4.739, 9.955, 10.512], [4.433, 2.284, 4.225], [2.063, 3.879, 3.552], [7.821, 1.743, 0.475], [8.722, 9.522, 4.246], [4.073, 6.737, 0.33], [7.815, 10.027, 1.624], [4.679, 4.86, 4.495], [0.994, 6.375, 8.68], [1.083, 7.301, 0.473], [7.28, 10.322, 9.605], [5.961, 5.886, 6.694], [9.56, 8.232, 8.074], [10.082, 10.503, 6.078], [3.565, 10.372, 4.493], [5.635, 2.054, 9.817], [3.015, 9.791, 1.928], [2.212, 5.712, 5.306], [8.751, 5.406, 7.273], [8.454, 3.539, 9.186], [7.595, 4.569, 4.654], [1.775, 8.502, 6.902], [7.763, 7.311, 5.428], [5.214, 7.056, 2.821], [4.095, 7.548, 5.446], [4.836, 4.618, 1.945], [6.837, 2.038, 4.569], [2.595, 7.454, 3.192], [4.739, 9.045, 7.663]], "Ti": [[4.958, 3.471, 0.32], [8.833, 5.783, 5.466], [7.887, 8.653, 9.15], [8.716, 8.796, 2.662]]}}, "run_times": ["melt and quench on the learned potential PET-MAD-S 1.6 (with VASP's single points, to correct its pressure), 6 runs (99 to 102 atoms): 4,747 to 11,078 s each on 4 vCPUs (AMD EPYC).", "r²SCAN+rVV10 relaxation in VASP, 6 runs (99 to 102 atoms): 330 to 897 s each on 16 vCPUs (AMD EPYC, Intel Xeon).", "r²SCAN response to a field in VASP, 4 runs (99 to 102 atoms): 1,627 to 2,556 s each on 16 vCPUs (AMD EPYC).", "r²SCAN+rVV10 force constants in VASP, 4 runs (99 to 102 atoms): 710 to 2,202 s each on 16 vCPUs (AMD EPYC, Intel Xeon).", "r²SCAN+rVV10 elastic constants in VASP, 6 runs (99 to 102 atoms): 1,058 to 2,728 s each on 16 vCPUs (AMD EPYC, Intel Xeon).", "HSE06 levels in VASP, 4 runs (99 to 102 atoms): 176 to 468 s each on 16 vCPUs (AMD EPYC, Intel Xeon).", "r²SCAN optical spectrum in VASP, 4 runs (99 to 102 atoms): 603 to 1,171 s each on 16 vCPUs (AMD EPYC, Intel Xeon)."]}